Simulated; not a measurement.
{"material": "amorphous SiO₂/largely crystalline HfO₂ with an oxide layer of Y, at 3.6×10¹⁴ cations/cm²", "family": "thinner and thicker dipole layers between amorphous silica and largely crystalline hafnia", "design": {"dopant": "Y", "codopant": null, "share": 50, "cations": 4}, "added_cations_1e14_per_cm2": {"Y": 3.63}, "method": "Learned potentials made this structure. NEP89 quenched the two films, and PET-MAD relaxed them, and then, with every mass set to 25 u, melted the middle of the stack at 5000 K, held it at 3200 K for 4.5 ps, cooled it to 1400 K in 9 ps and then to 100 K, and relaxed it. r²SCAN at 500 eV (PAW, Γ point, dipole correction) then relaxed it for up to 12 steps, towards 0.12 eV/Å. Atoms tagged 0 stayed where the potentials put them, and those tagged 2 moved as one body. The undoped stacks' and crystalline oxides' values were calculated beforehand in the DFT code, with the same PAW files. A threshold shift is the vacuum step of a blank, which is the same stack with a layer of HfO₂, less this stack's. The blank's layer has as many cations as this one. What HSE06 adds to the blank is taken from a blank with eight. No cell was tested for whether bonds still join the silica to the hafnia.", "check_against_measurements": "At this dose the method failed its check. With La, Al and Y, mean shifts from the blank were 0.165 V off, where predicting no shift gives 0.166, though the three came out in the measured order. From the stack with no layer, which wasn't the check's zero, they were 0.05 V off. The measured values were interpolated or scaled from other doses, and the other elements and quantities are unchecked at this one. Measured with Y alone, in other stacks: −0.14 V for 0.1 nm of its oxide, and −0.22 V for 0.7 nm (Zheng et al., IEEE Transactions on Electron Devices, 2022).", "limits": "There is no silicon channel, gate metal or fixed charge, and the layer was put at the interface by hand. The potentials have no explicit long-range electrostatics. PET-MAD's energies favour large dipoles more than r²SCAN's do, so it probably exaggerates differences between layers. The slab's free faces can set its gap. The melt's height is fixed by an assumed volume for each oxide, which the added thickness mostly repeats.", "note": "This is one small glass. Its step scatters from glass to glass by 0.6 to 1.2 V, depending on the layer, so only the mean of many is a prediction. A state's shares are as the DFT code divides it among the atoms, and another division would give other shares.", "zero_of_the_shifts": "The blank only adds HfO₂ to HfO₂, which should shift nothing, yet its vacuum step lies 0.21 ± 0.05 V from that of the stack with no layer, for an unknown cause. So the zero of these shifts is unsure by about that much, and those from the blank were mostly more negative than the measured ones. This layer's mean shift is negative from the blank and positive from the stack with no layer, so the calculation doesn't show which way it moves a threshold.", "threshold_shift_of_all_cells_V": {"mean": -0.165, "standard_error": 0.071, "cells": 128, "mean_from_the_stack_with_no_layer": 0.048}, "r2SCAN": {"vacuum_step_hafnia_less_silica_eV": -1.745, "slab_gap_eV": 3.562, "highest_filled_state_shares": {"Si": 0.0, "O": 0.92, "Hf": 0.03, "Y": 0.05}, "lowest_empty_state_shares": {"Si": 0.0, "O": 0.39, "Hf": 0.6, "Y": 0.0}, "threshold_shift_V": 0.398, "largest_force_left_eV_per_angstrom": 0.057, "dopants": {"Y": {"effective_coordination_number": 4.87, "oxygen_bond_angstrom": 2.212, "share_of_its_oxygens_on_Si": 0.32, "share_of_its_oxygens_on_Hf": 0.68}}, "Si_O_Si_bridges": 43, "oxygens_on_one_Si": 10, "O_O_bonds": 0}, "structure_from_the_learned_potentials": {"cell_angstrom": [10.5, 10.5, 28.0], "elements": "Si O Si O O Si Si O Si O O O O Si O Si O O O O Si O Si O O Si Si Si O O O O Si O O Si O O O Si O O O Si O Si O O O O O O O Si Si O O O O O O O Si Si Si O Si O O Si O O Hf Hf Hf Hf Hf O O O Hf Hf O Hf Hf O O O O O O Hf O O O O O O Hf Hf O Hf O O O O O O Hf O O O Hf O Hf O Hf Hf O O O O O Hf O Hf O O O O O Hf Hf O Hf Hf O O O O O O O O Y O O O O O Y O Y Y", "tags": "1111001010010000000001011110000101010010101000101011001100011111111100112221222221112211211212121111121211121212221211212212121212211221211121221111111111", "positions_angstrom": [[7.108, 4.782, 9.109], [2.052, 9.798, 12.468], [9.259, 1.369, 13.922], [9.922, 10.472, 13.433], [0.617, 8.298, 5.782], [5.634, 7.336, 8.463], [5.002, 3.107, 10.769], [6.863, 6.361, 8.913], [10.456, 7.558, 11.299], [8.092, 10.269, 7.859], [0.619, 5.64, 5.918], [3.577, 7.094, 11.66], [3.835, 1.949, 5.292], [0.667, 4.243, 6.748], [4.625, 6.351, 7.637], [8.202, 0.136, 6.264], [4.425, 3.103, 7.534], [7.179, 9.641, 5.452], [0.771, 4.534, 8.347], [8.822, 2.155, 8.493], [4.677, 1.736, 8.372], [5.867, 3.995, 9.729], [8.435, 2.931, 7.126], [2.49, 8.494, 9.615], [5.931, 2.147, 11.658], [3.191, 5.492, 11.371], [2.765, 0.36, 11.461], [1.352, 7.004, 6.378], [7.817, 1.752, 6.141], [5.42, 7.312, 5.291], [9.778, 3.491, 6.426], [0.052, 8.886, 10.358], [3.579, 0.453, 5.935], [8.265, 4.816, 10.255], [2.006, 3.444, 6.315], [3.77, 8.377, 10.609], [9.753, 10.49, 5.784], [1.272, 7.04, 8.012], [2.064, 5.134, 12.484], [5.799, 8.831, 5.857], [5.098, 7.965, 9.813], [2.869, 7.014, 5.83], [10.265, 2.762, 13.896], [7.788, 0.97, 8.907], [6.238, 1.427, 8.696], [0.658, 9.84, 6.28], [6.742, 6.157, 12.214], [2.009, 0.063, 5.725], [0.426, 6.298, 10.397], [0.725, 9.852, 7.889], [7.898, 0.66, 10.474], [6.508, 7.91, 19.029], [3.978, 0.544, 7.513], [3.627, 3.347, 6.138], [9.481, 4.241, 14.133], [1.782, 0.411, 10.128], [5.976, 8.555, 7.45], [4.214, 4.76, 5.539], [7.401, 4.099, 7.649], [8.355, 4.212, 15.257], [8.872, 7.195, 11.553], [4.067, 2.122, 9.831], [8.139, 5.639, 11.66], [1.313, 5.847, 9.136], [7.098, 1.026, 11.88], [4.237, 4.269, 11.616], [1.234, 9.55, 9.429], [9.012, 4.762, 12.69], [4.566, 9.791, 5.374], [4.319, 6.324, 6.034], [8.136, 1.809, 12.851], [2.742, 5.453, 9.803], [6.752, 4.401, 21.178], [9.34, 2.648, 22.276], [4.09, 9.65, 22.269], [0.115, 5.975, 18.507], [9.342, 9.647, 22.274], [8.193, 0.901, 22.702], [5.343, 6.148, 20.693], [2.622, 6.15, 20.889], [1.506, 4.401, 21.18], [5.351, 6.186, 18.581], [0.973, 7.959, 18.916], [0.06, 2.626, 18.607], [9.339, 6.146, 22.275], [5.384, 4.403, 22.652], [2.06, 7.998, 15.137], [6.84, 2.802, 17.059], [0.133, 7.903, 22.642], [1.266, 0.879, 19.001], [7.975, 7.992, 14.856], [1.506, 7.901, 21.172], [9.05, 6.478, 17.388], [8.192, 4.401, 22.704], [0.988, 9.734, 16.917], [0.133, 4.396, 22.65], [1.588, 6.146, 17.141], [6.259, 9.414, 16.822], [7.66, 7.86, 16.723], [1.067, 9.584, 14.058], [8.77, 1.179, 15.407], [6.755, 7.896, 21.174], [2.972, 1.747, 12.202], [2.619, 2.653, 20.892], [2.76, 4.861, 15.064], [9.342, 4.205, 18.367], [1.808, 0.723, 14.837], [0.095, 2.643, 20.694], [2.576, 4.084, 16.959], [7.874, 6.146, 20.882], [6.462, 6.143, 16.877], [5.34, 2.659, 20.693], [6.756, 0.9, 21.174], [2.619, 9.651, 20.881], [10.361, 9.872, 18.591], [5.382, 0.902, 22.641], [5.194, 9.478, 18.485], [2.341, 1.056, 16.837], [8.193, 7.893, 22.702], [0.098, 5.265, 14.679], [7.868, 2.652, 20.887], [2.943, 7.904, 22.699], [9.237, 1.127, 18.543], [4.09, 2.652, 22.279], [3.948, 7.666, 18.297], [1.504, 0.9, 21.175], [3.522, 9.967, 17.4], [2.942, 0.899, 22.7], [6.594, 4.567, 19.061], [0.092, 9.652, 20.688], [5.383, 7.901, 22.645], [2.278, 8.138, 17.212], [1.653, 6.22, 14.134], [2.942, 4.404, 22.709], [4.091, 6.151, 22.278], [7.778, 4.545, 17.114], [5.342, 9.646, 20.686], [6.164, 0.743, 18.929], [8.792, 9.245, 17.621], [1.335, 4.346, 19.025], [0.098, 6.146, 20.695], [0.932, 2.709, 16.827], [0.133, 0.896, 22.648], [7.866, 9.648, 20.892], [2.255, 2.804, 13.878], [4.069, 9.889, 11.12], [0.601, 7.638, 12.802], [3.338, 2.512, 15.727], [4.147, 4.774, 17.933], [3.205, 2.354, 18.123], [7.639, 0.732, 17.073], [6.647, 10.14, 12.52], [5.226, 2.788, 18.498], [7.276, 8.175, 12.905]]}, "structure_after_r2SCAN": {"cell_angstrom": [10.5, 10.5, 28.0], "elements": "Si O Si O O Si Si O Si O O O O Si O Si O O O O Si O Si O O Si Si Si O O O O Si O O Si O O O Si O O O Si O Si O O O O O O O Si Si O O O O O O O Si Si Si O Si O O Si O O Hf Hf Hf Hf Hf O O O Hf Hf O Hf Hf O O O O O O Hf O O O O O O Hf Hf O Hf O O O O O O Hf O O O Hf O Hf O Hf Hf O O O O O Hf O Hf O O O O O Hf Hf O Hf Hf O O O O O O O O Y O O O O O Y O Y Y", "tags": "1111001010010000000001011110000101010010101000101011001100011111111100112221222221112211211212121111121211121212221211212212121212211221211121221111111111", "positions_angstrom": [[7.066, 4.773, 9.092], [1.963, 9.802, 12.497], [9.112, 1.392, 13.962], [9.802, 10.511, 13.465], [0.617, 8.298, 5.782], [5.634, 7.336, 8.463], [4.944, 3.134, 10.746], [6.863, 6.361, 8.913], [10.341, 7.558, 11.256], [8.092, 10.269, 7.859], [0.619, 5.64, 5.918], [3.56, 7.106, 11.662], [3.835, 1.949, 5.292], [0.667, 4.243, 6.748], [4.625, 6.351, 7.637], [8.202, 0.136, 6.264], [4.425, 3.103, 7.534], [7.179, 9.641, 5.452], [0.771, 4.534, 8.347], [8.822, 2.155, 8.493], [4.677, 1.736, 8.372], [5.788, 4.04, 9.701], [8.435, 2.931, 7.126], [2.445, 8.5, 9.623], [5.897, 2.184, 11.614], [3.142, 5.509, 11.392], [2.7, 0.35, 11.495], [1.352, 7.004, 6.378], [7.817, 1.752, 6.141], [5.42, 7.312, 5.291], [9.778, 3.491, 6.426], [-0.022, 8.887, 10.326], [3.579, 0.453, 5.935], [8.227, 4.767, 10.226], [2.006, 3.444, 6.315], [3.73, 8.379, 10.6], [9.753, 10.49, 5.784], [1.272, 7.04, 8.012], [1.994, 5.18, 12.492], [5.799, 8.831, 5.857], [5.07, 7.984, 9.803], [2.869, 7.014, 5.83], [10.103, 2.795, 13.971], [7.788, 0.97, 8.907], [6.238, 1.427, 8.696], [0.658, 9.84, 6.28], [6.607, 6.115, 12.077], [2.009, 0.063, 5.725], [0.352, 6.301, 10.377], [0.725, 9.852, 7.889], [7.888, 0.669, 10.477], [6.08, 7.896, 18.963], [3.978, 0.544, 7.513], [3.627, 3.347, 6.138], [9.27, 4.257, 14.138], [1.725, 0.409, 10.156], [5.976, 8.555, 7.45], [4.214, 4.76, 5.539], [7.401, 4.099, 7.649], [8.092, 4.208, 15.212], [8.759, 7.174, 11.508], [4.035, 2.12, 9.819], [8.037, 5.612, 11.606], [1.277, 5.854, 9.136], [7.042, 1.049, 11.848], [4.164, 4.266, 11.621], [1.19, 9.556, 9.434], [8.852, 4.729, 12.666], [4.566, 9.791, 5.374], [4.319, 6.324, 6.034], [8.04, 1.838, 12.85], [2.697, 5.482, 9.826], [6.258, 4.392, 21.108], [8.845, 2.638, 22.207], [3.595, 9.641, 22.2], [-0.353, 5.974, 18.441], [8.848, 9.638, 22.204], [7.698, 0.892, 22.632], [4.849, 6.139, 20.624], [2.127, 6.14, 20.819], [1.011, 4.391, 21.111], [4.938, 6.168, 18.51], [0.509, 7.955, 18.868], [-0.43, 2.607, 18.538], [8.844, 6.137, 22.206], [4.889, 4.394, 22.583], [1.846, 7.974, 15.143], [6.404, 2.804, 16.937], [-0.361, 7.893, 22.573], [0.787, 0.862, 18.936], [7.569, 7.951, 14.769], [1.012, 7.892, 21.103], [8.584, 6.482, 17.34], [7.697, 4.391, 22.635], [0.575, 9.711, 16.845], [-0.362, 4.387, 22.581], [1.146, 6.148, 17.113], [5.812, 9.407, 16.736], [7.212, 7.854, 16.63], [0.924, 9.579, 14.048], [8.546, 1.18, 15.419], [6.26, 7.886, 21.105], [2.915, 1.732, 12.242], [2.124, 2.643, 20.823], [2.416, 4.812, 15.097], [8.89, 4.198, 18.268], [1.631, 0.719, 14.844], [-0.4, 2.633, 20.625], [2.131, 4.078, 16.997], [7.379, 6.137, 20.813], [6.016, 6.13, 16.784], [4.846, 2.649, 20.623], [6.262, 0.891, 21.105], [2.124, 9.642, 20.811], [9.902, 9.853, 18.499], [4.888, 0.893, 22.572], [4.782, 9.466, 18.425], [1.939, 1.056, 16.879], [7.698, 7.884, 22.632], [-0.188, 5.369, 14.659], [7.374, 2.643, 20.818], [2.448, 7.895, 22.63], [8.766, 1.105, 18.46], [3.595, 2.643, 22.209], [3.534, 7.646, 18.248], [1.009, 0.891, 21.105], [3.084, 9.962, 17.441], [2.448, 0.89, 22.63], [6.162, 4.547, 18.982], [-0.403, 9.642, 20.619], [4.889, 7.892, 22.576], [1.868, 8.125, 17.205], [1.43, 6.218, 14.119], [2.448, 4.394, 22.64], [3.597, 6.142, 22.209], [7.346, 4.54, 17.006], [4.847, 9.637, 20.616], [5.744, 0.735, 18.853], [8.351, 9.244, 17.502], [0.852, 4.338, 18.966], [-0.396, 6.136, 20.626], [0.521, 2.677, 16.796], [-0.362, 0.886, 22.579], [7.371, 9.638, 20.823], [2.126, 2.764, 13.917], [4.004, 9.878, 11.155], [0.462, 7.654, 12.766], [3.06, 2.514, 15.858], [3.701, 4.766, 17.944], [2.726, 2.361, 18.203], [7.204, 0.731, 16.939], [6.558, 10.168, 12.472], [4.788, 2.768, 18.398], [7.036, 8.147, 12.772]]}, "run_times": ["melt and quench of 2 cells with the learned potential PET-MAD, 64 runs (154 atoms): 2,004 to 4,438 s each on 4 vCPUs (AMD EPYC, Intel Xeon).", "r²SCAN relaxation, 128 runs (154 atoms): 98 to 738 s each on 16 vCPUs (AMD EPYC, Intel Xeon).", "HSE06 single point, 4 runs (154 atoms): 364 to 607 s each on 16 vCPUs (AMD EPYC)."]}